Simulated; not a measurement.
{"formula": "CsCuO2", "space_group": "Cmcm", "property": "lattice thermal conductivity", "of": {"temperature_K": 300}, "method": {"name": "the phonons' Boltzmann equation with three-phonon, four-phonon and isotope scattering, and wave-like tunnelling between branches, on forces from r²SCAN", "program": "The DFT code, phono3py 4.13 and FourPhonon 1.3, with our own scripts for the force constants", "known_error": "In our test of r²SCAN near 300 K on 7 crystals with such strongly damped phonons, it was typically a factor of 1.4 from the measured value, and mostly too low."}, "notes": ["The conductivity is a mean over directions, for the perfect lattice as it is at 0 K, whether or not that survives to this temperature.", "The force constants were fitted to the forces in 140 randomly displaced supercells, with Born charges found by perturbation theory with r²SCAN.", "The strongest bonds set the cubic forces' share, which says little of a loosely held atom.", "The carriers' medians are weighted by the heat that each mode carries, and that of the free path needn't be the product of the other two. These medians follow whichever modes still carry the heat, so more scattering can raise them.", "The carriers' speed along a direction is only its part that way, and the figures that name no direction are of the mean.", "Branches are counted from the lowest at each wavevector.", "The phonons' mesh has 1,430 wavevectors, and a listed mode's share of the heat is that of all its equivalent wavevectors together. The modes nearest Γ also stand for the longer waves that the mesh misses, so their shares, and those of the lowest frequencies, depend on the mesh. The four-phonon rates are sampled at random, so the lifetime and share of a mode that is scattered mostly that way can be far off.", "Tunnelling between branches is in the conductivity, and is left out of the shares of the heat and of the medians.", "Wavevectors q are in the reciprocal axes of the conventional cell.", "The remaining notes are on the crystal's structure and ground state.", "In our tests on oxides and fluorides of Cu or Ag that is beyond divalent, the gap in r²SCAN was typically 45 to 65% narrower than HSE06's, which may itself be too wide."], "caution": "Some of these results are doubtful; see the notes after them.", "values": {"conductivity_W_per_m_K": 4.7, "conductivity_by_axis_W_per_m_K": {"a": 1.1, "b": 1.1, "c": 12}, "isotopically_pure_conductivity_W_per_m_K": 4.8, "conductivity_in_100_nm_grains_W_per_m_K": 4.2, "conductivity_by_axis_within_one_100_nm_grain_W_per_m_K": {"a": 0.75, "b": 0.86, "c": 11}, "frequency_below_which_heat_is_carried_in_100_nm_grains_cm-1": {"50%": 199, "90%": 335}, "percent_of_heat_by_the_lowest_three_branches_in_100_nm_grains": 16, "lattice_thermal_diffusivity_mm2_per_s": 3.1, "isochoric_heat_capacity_MJ_per_m3_K": 1.52, "heat_carriers": {"median_free_path_nm": 8.0, "median_speed_km_per_s": 4.2, "median_lifetime_ps": 1.7, "percent_of_heat_capacity_that_carries_half_the_heat": 7.1}, "heat_carriers_along_the_best_direction": {"median_speed_km_per_s": 5.0, "median_lifetime_ps": 1.4, "percent_of_heat_capacity_that_carries_half_the_heat": 5.2}, "heat_carriers_along_the_worst_direction": {"median_speed_km_per_s": 1.1, "median_lifetime_ps": 11, "percent_of_heat_capacity_that_carries_half_the_heat": 0.51}, "frequency_below_which_heat_is_carried_cm-1": {"50%": 198, "90%": 322}, "percent_of_heat_by_frequency_cm-1": {"0 to 100": 28, "100 to 200": 27, "200 to 300": 30, "300 to 400": 9, "400 to 500": 1, "500 to 600": 2, "over 600": 3}, "percent_of_heat_by_branch": {"1": 6, "2": 7, "3": 7, "4": 1, "5": 2, "6": 3, "7 to 24": 74}, "modes_that_carry_the_most_heat": [{"branch": 2, "at": "q = (1/13, 0, 0)", "equivalent_wavevectors": 2, "frequency_cm-1": 7, "speed_km_per_s": 1.4, "lifetime_ps": 340, "percent_of_heat": 0.9}, {"branch": 3, "at": "q = (0, 1/5, 0)", "equivalent_wavevectors": 2, "frequency_cm-1": 19, "speed_km_per_s": 3.5, "lifetime_ps": 44, "percent_of_heat": 0.8}, {"branch": 3, "at": "q = (1/13, 0, 0)", "equivalent_wavevectors": 2, "frequency_cm-1": 14, "speed_km_per_s": 2.8, "lifetime_ps": 68, "percent_of_heat": 0.7}, {"branch": 3, "at": "q = (1/13, 1/5, 0)", "equivalent_wavevectors": 4, "frequency_cm-1": 24, "speed_km_per_s": 3.3, "lifetime_ps": 25, "percent_of_heat": 0.7}, {"branch": 2, "at": "q = (1/13, 1/5, 1/11)", "equivalent_wavevectors": 8, "frequency_cm-1": 22, "speed_km_per_s": 2.3, "lifetime_ps": 24, "percent_of_heat": 0.6}, {"branch": 2, "at": "q = (0, 1/5, 1/11)", "equivalent_wavevectors": 4, "frequency_cm-1": 19, "speed_km_per_s": 2.6, "lifetime_ps": 25, "percent_of_heat": 0.5}, {"branch": 13, "at": "q = (1/13, 4/5, 4/11)", "equivalent_wavevectors": 8, "frequency_cm-1": 199, "speed_km_per_s": 7.1, "lifetime_ps": 2.4, "percent_of_heat": 0.4}, {"branch": 3, "at": "q = (0, 0, 1/11)", "equivalent_wavevectors": 2, "frequency_cm-1": 29, "speed_km_per_s": 3.5, "lifetime_ps": 20, "percent_of_heat": 0.4}], "heat_capacity_weighted_anharmonic_linewidth_percent_of_frequency": 4.0, "cubic_forces_at_classical_thermal_displacements_percent_of_harmonic": 17, "four_phonon_percent_of_heat_carrying_phonons_scattering": 18, "tunnelling_percent_of_conductivity": 6}, "structure": {"cell": {"a": 5.32, "b": 12.168, "c": 5.418}, "sites": [["Cs", "4c", 0, 0.1847, 0.25], ["Cu", "4c", 0, 0.4983, 0.25], ["O", "8f", 0, 0.4002, -0.0032]], "relaxed_in": "r²SCAN", "starting_structure": "a measured one from the Crystallography Open Database"}, "ground_state": {"method": "r²SCAN", "program": "dft", "energy_above_hull_meV_per_atom": 0, "magnetic_order": "none"}, "notes_on_the_results": {"notes": ["The conductivity would be 34% higher without four-phonon scattering, and 10% lower in the relaxation-time approximation.", "Our own correction for the longest sound waves, which phono3py's mesh samples poorly, gives 3% of the conductivity.", "The grains' walls are taken to scatter every phonon. The conductivity in grains includes 0.26 W/(m K) of tunnelling, which was calculated again with the walls' scattering added to the modes' widths. The values by axis within one grain include tunnelling.", "Tunnelling isn't calculated again for the mean values without four-phonon scattering and with one isotope of each element, but is held at 0.26 W/(m K).", "By the fitted force constants, the lowest optical mode at Γ is 54 cm⁻¹, moving the atoms mostly along c, with 42% of its kinetic energy on Cs, 40% on Cu and 19% on O; and the lowest mode of the waves that double the cell, at q = (1/2, 1/2, 0), is 31 cm⁻¹, with 49% of its kinetic energy on Cs, 35% on Cu and 16% on O. Under 40 cm⁻¹ the fit can be off by tens of cm⁻¹, and can hide a weak instability. A mode can be low because its atoms are heavy, so these shares needn't show which atom is held most loosely.", "At 300 K its phonons are strongly damped. Heat then also shifts their frequencies, which is left out, and can change the value by a third or more.", "A separate calculation of its harmonic spectrum, by frozen waves, found no imaginary mode at its own wavevectors."]}, "run_times": {"this_property": ["Drawing of randomly displaced supercells: 2 s on 4 vCPUs (AMD EPYC).", "r²SCAN single point, 50 runs: from 7 s (40 atoms, 2×2×2 k-mesh) to 15 s (32 atoms, 18 k-points) on 16 vCPUs (AMD EPYC), summing to 8.7 min.", "r²SCAN single point, 94 runs: from 15 s (24 atoms, 9 k-points) to 34 s (32 atoms, 12 k-points) on 4 vCPUs (AMD EPYC), summing to 37 min.", "r²SCAN DFPT permittivity and Born charges with their ground state (8 atoms, 96 k-points, further k-points of its own for the field's response): 10 s on 16 vCPUs (AMD EPYC).", "phono3py and FourPhonon, phonon Boltzmann transport with three-phonon scattering and randomly sampled four-phonon processes, after a fit of force constants to given forces (8 atoms, 1,430 three-phonon q-points): 4.3 min on 16 vCPUs (Intel Xeon).", "Together these used 6.0 vCPU-hours."]}}